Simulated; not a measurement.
{"fragment": "H", "formula": "H", "covered_by": "PF3*, 2 in the cell, or 1.9 a nm²", "face": "RuAl(100)", "about": "Part of a network of reactions for the thermal atomic layer deposition of RuAl on itself. The slab was cut from the crystal at rev-vdW-DF2's lattice (a = 2.993 Å), and is 8.8 Å thick, with its lowest 57% of atoms held and Al outermost. In rev-vdW-DF2 it had the lowest surface energy of 8 endings of 5 low-index faces that aren't polar, each in its smallest cell, at chemical potentials midway between those of the film's equilibria with its two neighbouring solids. In rev-vdW-DF2's tests of this slab with Cl, CO and an adatom, a finer k-mesh than the energies' moved an energy of adsorption by up to 0.02 eV (0.9%), a wider cell (where the site was the same) by 0.02 eV (0.9%), and more held layers by 0.02 eV (1.2%), where the percentages are of those energies' mean size.", "method": "Plane-wave PAW DFT in our DFT code. rev-vdW-DF2 made the structures and vibrations, from starts that learned potentials proposed, and r²SCAN+rVV10, optB88-vdW and RPBE are single points on those structures. optB88-vdW is close kin to rev-vdW-DF2, so their agreement shows little. RPBE has no dispersion, so it binds large fragments too weakly, to the slab and to each other. A star marks what is adsorbed. Energies are electronic, with no zero-point energy unless they say so. PET-MAD ran with D3 dispersion. The slab is Al48Ru36, with its lowest 48 atoms held, in a cell of 1.07 nm² by 25 Å, with a dipole correction. Its k-mesh is 2×2 shifted for structures and 3×3 for energies, which are extrapolated from a Gaussian smearing of 0.2 eV. Each energy had a search for lower electronic states. rev-vdW-DF2's also tested for a magnet, and the other methods have spin only where it found one. In a bond or a structure the slab's atoms are marked (s) and the layer's (l), and z is from the slab's highest atom under the layer alone. Atoms count as bonded within 1.22 times the sum of their covalent radii plus 0.1 Å, and hollows of different stacking aren't told apart. Wavenumbers are with the slab held still, so by the reduced mass the stretch of a bond to one of its atoms is too low, by up to about half where that atom is much the lighter. The layer is held still too, so the stretch of a heavy atom's bond to one of its light atoms can be several times too low. The layer's copies are spectators, and whatever the equation names is added to them. Every structure has that same count, which stay whole on the slab but are arranged anew, and its energy is taken against the layer alone, as its own search arranged it, which needn't be the lowest way. What is added can squeeze the spectators into the rest of a small cell, which can cost more than on a wide face at this coverage. Only a metal atom that is added, bare or in a complex, may bond to spectators, and not if one of its ligands is their like. Any other bond to one counts as another species, and so as another step. Whether such a layer would form, or last at a process's temperature, isn't tested here.", "the_layer_alone_in_rev-vdW-DF2": {"copies_by_their_bonds": {"F to 1 Al (×2); P to 4 Al": 2}}, "known_errors": ["Against 9 binding energies of H, O and small molecules on Ru, Rh and Ir, derived from measurements, the mean absolute error was 0.33 eV (29% of the mean size) in rev-vdW-DF2, 0.49 (43%) in r²SCAN+rVV10, 0.33 (29%) in optB88-vdW and 0.29 (25%) in RPBE. In rev-vdW-DF2, all of them were too strong. RPBE's error is mostly that of NH₃ and two alkanes, which it binds too weakly or not at all. In rev-vdW-DF2, 7 differences between them of over 0.2 eV (0.61 on average) were 25% off, and 100% had the right sign. So rev-vdW-DF2 missed our pass mark (0.2 eV and 25%, with differences under 50% off and 85% right in sign). Trends between faces are barely tested. No measured case had a halogen, a precursor or a large ligand, or was on Mo or a compound.", "That check is of clean faces. Among spectators only two values were checked, water's binding among O on Ru and CO's barrier to burning among O on Rh (with 0.44 of a layer, against the measured 0.5), and the mean absolute error was 0.18 eV (20% of the mean size) in rev-vdW-DF2, 0.33 (37%) in r²SCAN+rVV10, 0.18 (21%) in optB88-vdW and 0.27 (30%) in RPBE. These are too few for a pass.", "A lower arrangement may exist. A fragment that is no step's reactant has seldom had such a start.", "Of 161 random states and tops on covered faces, a search twice as long from another seed found one lower by over 0.1 eV for 29 (18%), by 1.12 eV at most, and only a higher one for 25. It found one for 1 of the 2 that had none.", "In 14 random cases with no spin in the narrower cells, VASP's r²SCAN+rVV10 gave the saddles' heights over their two ends within 0.008 eV of this program's on average (1.0% of their mean size), and 0.04 eV at worst."], "search": "The learned potential PET-MAD relaxed 68 starts, and then 32 changes to the lowest. One more had DFT's state on the clean face, held while the spectators settled. Some were set aside, as a spectator broke up (8 starts); it bonded to a spectator (1 start). Another learned potential relaxed the lowest again. DFT relaxed 4 of the proposed structures.", "reaction": "0.5 H2(g) → H*", "its_energy_eV": {"covered": {"rev-vdW-DF2": -0.31, "r²SCAN+rVV10": -0.46, "optB88-vdW": -0.25, "RPBE": -0.14, "range": "0.32 eV, 110% of their mean size (0.21 eV without RPBE)", "signs": "agree"}, "clean": {"rev-vdW-DF2": -0.19, "r²SCAN+rVV10": -0.1, "optB88-vdW": -0.25, "RPBE": -0.16}}, "rise_from_the_clean_face_eV": {"rev-vdW-DF2": -0.12, "r²SCAN+rVV10": -0.36, "optB88-vdW": 0.0, "RPBE": 0.02, "range": "0.38 eV, 304% of their mean size (0.36 eV without RPBE)", "signs": "too near zero to tell"}, "in_rev-vdW-DF2": {"bonded": "H to 1 Ru", "bonded_on_the_clean_face": "H to 1 Al", "bonds_to_the_slab_Å": {"H1–Ru(s)": [1.66]}, "bader_charge_e": -0.38, "work_function_eV": {"the_layer_alone": 5.1, "with_it": 5.08}, "wavenumbers_cm-1": "585 587 1776", "to_the_nearest_spectators_Å": ["H1–F(l) 2.54", "H1–F(l) 2.54"], "structure_Å": "H1 0.00 0.00 0.33; Ru(s) 0.02 -0.01 -1.33; F(l) 0.40 -2.12 1.67; F(l) 2.12 0.44 1.67"}, "run_times": ["a search for a fragment's layers with the learned potential PET-MAD (100 atoms): 693 s on 16 vCPUs (AMD EPYC).", "anneals by molecular dynamics, and relaxations with a learned potential, and not DFT (92 atoms): 126 s on one shared H100.", "relaxations with a learned potential, and not DFT, 2 runs (92 to 93 atoms): 1 to 2 s each on one shared H100.", "rev-vdW-DF2 relaxation of a slab in our DFT code, 9 runs (92 to 93 atoms): 47 to 171 s each on 16 vCPUs (AMD EPYC, Intel Xeon).", "rev-vdW-DF2 single point on a slab in our DFT code, with a search for lower electronic states, 3 runs (92 to 93 atoms): 28 to 432 s each on 16 vCPUs (AMD EPYC, Intel Xeon).", "a search for a fragment's poses with the learned potential PET-MAD (85 atoms): 38 s on 16 vCPUs (AMD EPYC).", "a search for a fragment's poses among spectators with the learned potential PET-MAD (93 atoms): 315 s on 16 vCPUs (Intel Xeon).", "a search for spectators' places around a held fragment with the learned potential PET-MAD (93 atoms): 124 s on 16 vCPUs (AMD EPYC).", "r²SCAN+rVV10 single point on a slab in our DFT code, with a search for lower electronic states, 2 runs (92 to 93 atoms): 206 to 331 s each on 16 vCPUs (AMD EPYC, Intel Xeon).", "optB88-vdW single point on a slab in our DFT code, with a search for lower electronic states, 2 runs (92 to 93 atoms): 55 to 58 s each on 16 vCPUs (AMD EPYC, Intel Xeon).", "RPBE single point on a slab in our DFT code, with a search for lower electronic states, 2 runs (92 to 93 atoms): 41 to 64 s each on 16 vCPUs (AMD EPYC, Intel Xeon).", "rev-vdW-DF2 force constants of an adsorbate by finite differences in our DFT code (93 atoms): 104 s on 16 vCPUs (AMD EPYC)."]}